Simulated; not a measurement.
{"formula": "GaAlSb2", "space_group": "P-4m2", "property": "a dopant's or impurity's charge states, levels and formation energy", "of": {"defect": "Re on Ga's site"}, "series": ["Guests on Ga's site in GaAlSb2 (P-4m2)", "Re on Ga's site in different crystals"], "results": {"r²SCAN+rVV10": {"method": {"name": "r²SCAN+rVV10 supercell at one k-point, searched from several starting structures in PBEsol, corrected for its size, and set against HSE06's band edges, with the energies of the states that are stable or nearly so from a larger supercell of 96 atoms at four k-points", "program": "VASP 6.6.1 for the supercells and the alignment of the band edges, and our DFT code for the host's permittivities, gap in HSE06 and competing phases, with our own scripts for the search, the relaxations and the size correction", "known_error": "As it's run here, against 33 measured levels of 4d and 5d metals on a site (21 in Si or Ge), this method was 0.18 eV off on average, or 14% of the gap (35% at worst), and mostly too high, where guessing mid-gap is 26% off. Any that it didn't find in the gap (5) count as at its edge. That passed our mark. The tests of the method as it's run here weren't blind: the calculation, and our rules for which values count, were refined after results on those cases had been seen, though nothing was fitted to them. Formation energies were checked only for 8 interstitial 3d metals in Si, and were 0.43 eV (16%) from measured ones on average, and mostly too low.", "formation_energies": "They are VASP's, all raised by 0.09 eV, which is our DFT code's difference from it on single points at a charge of 0, each with its own elements. That is because VASP's PAW files here are lighter."}, "values": {"host_band_gap_in_HSE06_eV": 1.09, "stable_charges": [1, 0], "transition_levels": [{"charges": "+1/0", "above_valence_band_eV": 0.23, "below_conduction_band_eV": 0.86}], "formation_energy_with_fermi_level_at_valence_band_top_eV": {"+2": 3.38, "+1": 3.28, "0": 3.51, "-1": 4.68, "-2": 6.2}, "formation_energy_with_fermi_level_in_mid_gap_eV": 3.51, "growth_for_these_energies": {"favours_the_defect": "most", "chemical_potentials_from_elements_at_0_K_eV": {"Re": -0.21, "Ga": -0.41}, "in_equilibrium_with": ["elemental Sb", "solid GaSb from the Materials Project", "solid AlSb from the Materials Project", "solid ReAl from the Materials Project"]}, "unpaired_electrons": {"+1": 1, "0": 0}, "capture_of_a_carrier": {"check_of_the_relaxation_energy": {"method": "r²SCAN+rVV10 in VASP, on its own structures, corrected for each cell's size", "in_the_first_supercell_at_one_k_point_eV": 0.06, "in_96_atoms_with_four_k_points_eV": 0.05}, "charge_before": 1, "captures": "electron", "zero_phonon_line_eV": 0.86, "relaxation_energy_eV": 0.06, "mean_phonon_energy_meV": null, "huang_rhys_factor": null, "classical_barrier_to_nonradiative_capture_eV": null, "emission_peak_if_radiative_eV": 0.8, "emission_width_at_300_K_eV": 0.13}}, "bader_charges": {"method": "Bader's partition of r²SCAN+rVV10's density in our DFT code, on VASP's structures and spins, in units of e. They are usually much smaller than formal charges.", "by_the_cell's_charge": {"+1": {"guest": 0.03, "atom_that_it_replaces": 0.4, "nearest_neighbours": [{"element": "Sb", "count": 4, "mean_charge": -0.89, "in_the_perfect_crystal": -1.12}]}, "0": {"guest": -0.02, "atom_that_it_replaces": 0.4, "nearest_neighbours": [{"element": "Sb", "count": 4, "mean_charge": -0.96, "in_the_perfect_crystal": -1.12}]}}}, "second_code": {"method": "Our DFT code repeated the stable states in r²SCAN+rVV10 as single points on VASP's structures and spins, with its own PAW files and its own energies of the elements. It then searched each for a lower electronic state, with the spin free and the atoms held. The structures, the band edges, any change in a larger supercell and any hydrogen-like estimate are taken from the first calculation, so those aren't checked.", "levels_above_valence_band": {"(+1/0)": {"VASP_eV": 0.23, "dft_eV": 0.25, "difference_as_percent_of_the_gap": 1.6}}, "formation_energy_from_the_elements_in_mid_gap": {"VASP_eV": 3.62, "dft_eV": 3.71, "difference_as_percent": 2.6}, "search_by_charge": {"+1": "It found no state more than 0.05 eV lower.", "0": "It found no state more than 0.05 eV lower."}}, "g0w0": {"method": "Our DFT code ran G₀W₀ from r²SCAN, without spin–orbit coupling, on the host's own cell, with a k-mesh of 5×5×3, and on the defect's closed shells, with the supercell's 48 sites and one k-point. A closed shell's quasiparticle gives the level with the atoms held, and our own code corrects that for the cell's size, taking its charge as a point. VASP's energy of the relaxation that follows is added where an electron leaves, and subtracted where one arrives. A level that takes several electrons at once is the mean of its steps. These levels weren't converged in the cell's size or checked against measurements, and a d or f level can depend strongly on the functional from which G₀W₀ starts.", "host's_gap_eV": 1.2, "levels": {"(+1/0)": {"r²SCAN+rVV10's_level_as_percent_of_HSE06's_gap": 21, "G₀W₀'s_level_above_its_valence_band_eV": 0.25, "as_percent_of_its_gap": 20, "steps": [{"from_charge": 0, "to_charge": 1, "G₀W₀'s_level_with_the_atoms_held_eV": 0.21, "r²SCAN+rVV10's_relaxation_energy_eV": 0.05, "change_in_a_larger_supercell_eV": -0.01}]}}}}, "HSE06": {"method": {"name": "HSE06 supercell at one k-point, with the atoms relaxed from where r²SCAN+rVV10 left them after a search in PBEsol, and corrected for its size, with r²SCAN+rVV10's changes of energy in a larger supercell of 96 atoms at four k-points", "program": "Our DFT code, after the semilocal runs in VASP 6.6.1, with our own scripts for the search, the relaxations and the size correction", "known_error": "As it's run here, against 33 measured levels of 4d and 5d metals on a site (21 in Si or Ge), this method was 0.12 eV off on average, or 10% of the gap (32% at worst), and mostly too high, where guessing mid-gap is 26% off. Any that it didn't find in the gap (6) count as at its edge. That passed our mark. The tests of the method as it's run here weren't blind: the calculation, and our rules for which values count, were refined after results on those cases had been seen, though nothing was fitted to them."}, "values": {"host_band_gap_eV": 1.09, "stable_charges": [1, 0], "transition_levels": [{"charges": "+1/0", "above_valence_band_eV": 0.12, "below_conduction_band_eV": 0.97}]}}, "DD-RSH-CAM": {"method": {"name": "DD-RSH-CAM supercell at one k-point, with the atoms relaxed from where r²SCAN+rVV10 left them after a search in PBEsol, and corrected for its size, with r²SCAN+rVV10's changes of energy in a larger supercell of 96 atoms at four k-points", "program": "Our DFT code, after the semilocal runs in VASP 6.6.1, with our own scripts for the search, the relaxations and the size correction", "known_error": "As it's run here, against 31 measured levels of 4d and 5d metals on a site (21 in Si or Ge), this method was 0.17 eV off on average, or 13% of the gap (32% at worst), and mostly too high, where guessing mid-gap is 25% off. Any that it didn't find in the gap (6) count as at its edge. That passed our mark. It gave no value for 2 more. The tests of the method as it's run here weren't blind: the calculation, and our rules for which values count, were refined after results on those cases had been seen, though nothing was fitted to them."}, "values": {"host_band_gap_eV": 1.16, "stable_charges": [1, 0, -1], "transition_levels": [{"charges": "+1/0", "above_valence_band_eV": 0.13, "below_conduction_band_eV": 1.03}, {"charges": "0/-1", "above_valence_band_eV": 1.13, "below_conduction_band_eV": 0.03}]}}}, "agreement": "The functionals r²SCAN+rVV10, HSE06 and DD-RSH-CAM agree that this defect can turn positive (a donor level), but not on whether it can also turn negative (an acceptor level): in r²SCAN+rVV10 and HSE06 it is stable at a charge of +1 and 0; in DD-RSH-CAM at +1, 0 and −1. A level counts here however deep it is, and needn't dope the crystal. The one level that can be compared is (+1/0): r²SCAN+rVV10, HSE06 and DD-RSH-CAM put it 21%, 11% and 11% of the way up their gaps, and differ by 10% of the gap. These results aren't independent: the hybrids start from r²SCAN+rVV10's structures and spins, or from each other's, and try no other charge, and r²SCAN+rVV10 takes HSE06's band edges.", "formation_energy_from_the_elements_in_mid_gap": {"about": "The guest comes from its element at 0 K, and any atom that it replaces returns to its own, so no compound limits their chemical potentials. The Fermi level is in the middle of HSE06's gap, and each method has its own lowest charge there. The elements have r²SCAN's structures and magnetic orders in each method, but for weak moments and moves worth under 0.05 eV, and any change that r²SCAN found in a larger supercell is added in each. Unless it's noted otherwise, the r²SCAN and rev-vdW-DF2 values are VASP's, shifted by our DFT code's difference from it on single points in r²SCAN. The HSE06 value comes from the same code and supercells as its levels, with no dispersion forces. The rev-vdW-DF2 value comes from single points in VASP on r²SCAN's structures and spins, at each charge within 0.5 eV of the lowest in r²SCAN. HSE06's and rev-vdW-DF2's formation energies haven't been checked against measurements. HSE06's value rests on elemental Re, and a hybrid is poorly suited to a metal with partly filled d bands.", "r²SCAN+rVV10": {"program": "VASP, shifted towards our DFT code", "charge": 0, "energy_eV": 3.71}, "HSE06": {"program": "our DFT code", "charge": 0, "energy_eV": 3.69, "by_charge_with_fermi_level_at_valence_band_top_eV": {"+1": 3.57, "0": 3.69}}, "rev-vdW-DF2": {"program": "VASP, shifted towards our DFT code", "charge": 0, "energy_eV": 3.65}, "agreement": {"on_the_sign": "they agree", "spread_eV": 0.06, "spread_as_percent_of_the_mean_size": 2}}, "explaining_quantities": {"about": "These are for the first supercell, and the charges that came out stable, except those whose energy is only an estimate. Each functional relaxes from the last one's structure, and stops once it's predicted to gain under 8 meV more (16 in r²SCAN, after its first step), so distances may be a few hundredths of an Å off its own minimum, or still the last one's. One k-point can split bonds that should be equal, by as much as 6% for a soft centre in a narrow gap, and so a splitting of that size doesn't show a real distortion. A guest's move off its site may be false too. Orbitals are Kohn–Sham ones at the supercell's one k-point, which misses the band edges, and count from that functional's own valence-band top with no correction for the cell's charge, so they aren't transition levels. The nearest atoms needn't all be bonded.", "host_band_edges_on_r²SCAN+rVV10's_structure_with_the_mean_potentials_aligned": {"r²SCAN+rVV10": {"valence_band_top_eV": 0.0, "conduction_band_bottom_eV": 0.73}, "HSE06": {"valence_band_top_eV": -0.23, "conduction_band_bottom_eV": 0.86}}, "host_static_permittivity_in_r²SCAN_principal_values": [13.6, 13.6, 13.6], "r²SCAN+rVV10": {"moments_and_shares": "within VASP's atomic spheres", "nearest_atoms_of_the_replaced_atom_Å": {"Sb": [2.65, 2.65, 2.65, 2.65]}, "by_charge": {"+1": {"nearest_atoms_Å": {"Sb": [2.6, 2.6, 2.6, 2.6]}, "guest_off_its_site_Å": 0.05, "largest_move_of_a_host_atom_Å": 0.09, "the_cell's_moment_μB": 1, "moment_on_the_guest_μB": 0.83, "highest_filled_orbital": {"eV": -0.18, "percent_on_the_guest": 64}, "lowest_empty_orbital": {"eV": 0.24, "percent_on_the_guest": 75}}, "0": {"nearest_atoms_Å": {"Sb": [2.59, 2.59, 2.59, 2.59]}, "guest_off_its_site_Å": 0.04, "largest_move_of_a_host_atom_Å": 0.09, "the_cell's_moment_μB": 0, "highest_filled_orbital": {"eV": 0.02, "percent_on_the_guest": 71}, "lowest_empty_orbital": {"eV": 0.94, "percent_on_the_guest": 49}}}}, "HSE06": {"moments_and_shares": "Hirshfeld's and Voronoi's, in our DFT code", "nearest_atoms_of_the_replaced_atom_Å": {"Sb": [2.65, 2.65, 2.66, 2.66]}, "by_charge": {"+1": {"nearest_atoms_Å": {"Sb": [2.59, 2.59, 2.59, 2.6]}, "guest_off_its_site_Å": 0.03, "largest_move_of_a_host_atom_Å": 0.09, "the_cell's_moment_μB": 1, "moment_on_the_guest_μB": 0.87, "highest_filled_orbital": {"eV": -0.35, "percent_on_the_guest": 30}, "lowest_empty_orbital": {"eV": 0.71, "percent_on_the_guest": 53}}, "0": {"nearest_atoms_Å": {"Sb": [2.57, 2.58, 2.59, 2.59]}, "guest_off_its_site_Å": 0.0, "largest_move_of_a_host_atom_Å": 0.09, "the_cell's_moment_μB": 0, "highest_filled_orbital": {"eV": -0.16, "percent_on_the_guest": 40}, "lowest_empty_orbital": {"eV": 1.31, "percent_on_the_guest": 31}}}}, "DD-RSH-CAM": {"moments_and_shares": "Hirshfeld's and Voronoi's, in our DFT code", "nearest_atoms_of_the_replaced_atom_Å": {"Sb": [2.66, 2.66, 2.66, 2.66]}, "by_charge": {"+1": {"nearest_atoms_Å": {"Sb": [2.58, 2.58, 2.59, 2.59]}, "guest_off_its_site_Å": 0.04, "largest_move_of_a_host_atom_Å": 0.11, "the_cell's_moment_μB": 1, "moment_on_the_guest_μB": 0.95, "highest_filled_orbital": {"eV": -0.36, "percent_on_the_guest": 20}, "lowest_empty_orbital": {"eV": 0.8, "percent_on_the_guest": 52}}, "0": {"nearest_atoms_Å": {"Sb": [2.56, 2.57, 2.57, 2.58]}, "guest_off_its_site_Å": 0.01, "largest_move_of_a_host_atom_Å": 0.1, "the_cell's_moment_μB": 0, "highest_filled_orbital": {"eV": -0.23, "percent_on_the_guest": 32}, "lowest_empty_orbital": {"eV": 1.34, "percent_on_the_guest": 30}}, "-1": {"nearest_atoms_Å": {"Sb": [2.57, 2.57, 2.57, 2.59]}, "guest_off_its_site_Å": 0.12, "largest_move_of_a_host_atom_Å": 0.19, "the_cell's_moment_μB": 1, "moment_on_the_guest_μB": 0.61, "highest_filled_orbital": {"eV": 0.62, "percent_on_the_guest": 31}, "lowest_empty_orbital": {"eV": 1.56, "percent_on_the_guest": 33}}}}}, "structure": {"host": {"relaxed_in": "r²SCAN+rVV10", "relaxed_by": "our DFT code", "cell": {"a": 4.338, "c": 6.129}, "sites": [["Ga", "1a", 0, 0, 0], ["Al", "1c", 0.5, 0.5, 0.5], ["Sb", "2g", 0, 0.5, 0.2487]], "starting_structure": "an ordered model of a disordered alloy, made by putting other elements into a structure from the Materials Project or the Crystallography Open Database and relaxing it with the learned potential PET-OMat"}, "defect_in_r²SCAN+rVV10": {"supercell_vectors_Å": [[-4.338, -8.677, -6.129], [4.338, -8.677, 6.129], [-8.677, 4.338, 6.129]], "the_16_nearest_atoms_from_the_guest_by_charge_Å": {"+1": [["Sb", 2.1, -0.01, -1.52], ["Sb", 0.0, 2.16, 1.45], ["Sb", 0.0, -2.16, 1.44], ["Sb", -2.11, 0.0, -1.52], ["Al", 2.2, 2.15, 3.01], ["Al", 2.19, -2.16, 3.02], ["Al", -2.19, 2.15, 3.03], ["Al", -2.19, -2.17, 3.03], ["Ga", 4.34, -0.02, -0.03], ["Ga", -4.35, 0.0, -0.02], ["Ga", 0.01, 4.37, -0.08], ["Ga", 0.0, -4.37, -0.09], ["Al", -2.15, 2.19, -3.12], ["Al", -2.14, -2.19, -3.13], ["Al", 2.16, 2.18, -3.12], ["Al", 2.15, -2.19, -3.13]], "0": [["Sb", -0.01, 2.13, 1.47], ["Sb", -0.01, -2.14, 1.45], ["Sb", 2.1, 0.0, -1.52], ["Sb", -2.1, -0.01, -1.51], ["Al", 2.17, 2.16, 3.02], ["Al", 2.17, -2.17, 3.02], ["Al", -2.18, -2.17, 3.03], ["Al", -2.19, 2.16, 3.04], ["Ga", 4.32, 0.0, -0.03], ["Ga", 0.0, 4.33, -0.06], ["Ga", -4.34, 0.0, -0.03], ["Al", 2.15, -2.17, -3.1], ["Ga", -0.01, -4.35, -0.05], ["Al", -2.16, 2.17, -3.1], ["Al", 2.17, 2.17, -3.11], ["Al", -2.16, -2.18, -3.1]]}}}, "notes": {"on all the methods": ["Charges from +4 to −4 were calculated, in a supercell of 48 atoms whose images lie 11.5 Å apart. There, at one mean-value k-point, away from Γ, VASP relaxed 62 defect structures with PBEsol, and then, with r²SCAN+rVV10, the best at each charge that the defect held. A relaxation stops, often at its first step in the second functional, once it is predicted to gain under 4 meV more in the first or 8 meV in the second (16 after its first step), and that gain is counted. One that runs out of steps may have up to 50 meV left. The size correction (after Kumagai and Oba) uses a static permittivity of 13.6. Of the structures in PBEsol, 20 began from random distortions, at charges of +2, +1, 0, −1 and −2. Where PBEsol left other forms near the best there, the lowest few were relaxed in r²SCAN+rVV10 too. That stage found no clearly lower state that is counted.", "Only the nearest neighbours are listed, so longer bonds may be left out.", "Every value leaves out spin–orbit coupling, which in r²SCAN+rVV10 narrows the host's gap by 0.21 eV (28%). It is strong in the 5d shell of Re, so any level or spin that involves that shell is less sure.", "The host was relaxed with its symmetry kept. On a coarser k-mesh that both codes took, VASP's gap with the supercell's PAW files differs from our DFT code's in HSE06 by +0.032 eV (+2.9%), and in DD-RSH-CAM by +0.132 eV (+11.2%). The conduction-band bottom is set by our DFT code's gap, so depths below it from VASP's cells would change by as much against VASP's own.", "DD-RSH-CAM's share of exact exchange comes from the electronic permittivity in r²SCAN, and wasn't made self-consistent. Fitted to the screening in the random-phase approximation on r²SCAN's bands, its inverse range is 1.15 Å⁻¹.", "The search can still miss a lower structure. In 91 settled defects of a random sample, twelve further random starting structures at each charge that they held lowered the least energy at some Fermi level by over 0.1 eV in 11, in r²SCAN's first supercell. The median of those falls was 0.4 eV (17% of the gap), and the largest 1.9 eV. Counting unstable charges too, 27 of 424 states fell by over 0.1 eV. This record's values include no such further random structures.", "To scale any error here, 0.1 eV is 9.1% of this crystal's gap in HSE06. The tests and other runs of ours that the methods' notes cite mostly used earlier builds of the programs."], "on r²SCAN+rVV10": ["Aligned by the mean electrostatic potential, HSE06's valence-band top lies 0.23 eV below r²SCAN+rVV10's, and its conduction-band bottom 0.13 eV above r²SCAN+rVV10's, whose gap is 0.73 eV with the supercell's settings. Unless it is said below, a deep level stays put while those edges move, so its depth changes by that edge's shift.", "With r²SCAN+rVV10, VASP also relaxed the states that are stable or nearly so in a larger supercell, of 96 atoms whose images lie 15.0 Å apart, and corrected them likewise. That changed their energies by +0.12 eV at +2, +0.15 eV at +1, +0.14 eV at 0 and +0.17 eV at −1. In that cell they and the perfect crystal were last relaxed with four k-points in place of one, which by itself changed their energies by up to 0.12 eV. The results include those changes, while the structures and the relaxation that follows a capture are the first cell's. Any other charge takes the change of the nearest one that was repeated. Counting from the valence-band top, the first cell alone gave (+1/0) at 0.24 eV. A still larger cell might move the formation energy by up to as much again, either way.", "No negative state was found to be stable in the gap (though the crossing (0/−1) lies only 0.08 eV inside the conduction band).", "At a charge of +1, with one unpaired electron and 82% of the atoms' spin on one Re, it has 4 Sb at 2.60 Å, where Ga had 4 Sb at 2.65 Å. At a charge of 0, it has 4 Sb at 2.59 Å, where Ga had 4 Sb at 2.65 Å.", "These energies put the crystal 4 meV per atom above its competing phases of other formulas, which is within the functional's error, so it is taken as level with them, which narrows the chemical potentials' range or fixes them.", "At a charge of +1 the defect can capture an electron from the conduction-band bottom, which frees 0.86 eV. The atoms then move, by 1.1 amu^½ Å in mass-weighted distance, and give 0.06 eV to phonons, so the emission peaks at 0.80 eV. They relax too little within the cell for the phonons' energy to be told from noise, but by a classical estimate the band is 0.13 eV wide at half its height at 300 K. As it came, that energy is 29 meV, for a Huang–Rhys factor of 2.1, which is only for information. The two states' parabolas cross 2.7 eV up, which is the classical barrier to capture without light. Any error in HSE06's gap passes into these energies. This isn't the light of a transition within Re's own d or f shells, which wasn't calculated. With so little relaxation the barrier can't be told from noise either. In our tests of an earlier version of this method in GaN, emission peaks were 0.15 to 0.9 eV too low, or 4 to 26% of its gap.", "Where Re has a partly filled d or f shell, its levels are less sure, since r²SCAN misplaces such a shell.", "These numbers aren't settled, and are only for information. With the Fermi level at the valence-band top, the formation energy came out at 5.31 eV at a charge of +4.", "With the Fermi level at the valence-band top, the formation energy is 8.12 eV at a charge of −3 and 10.34 eV at −4. By these runs those charges are never stable, and in a larger cell the defect may not keep them.", "The chemical potentials rest on energies at 0 K in r²SCAN+rVV10, by our DFT code, of the elements, the host and any competing phases, each relaxed within its symmetry and searched for lower magnetic states in small cells. Those phases were picked from lists of known and predicted crystals by earlier calculations and learned potentials' estimates, so one may have been missed. Unmeasured cells that seem to be only the host with a little of the guest weren't counted."], "on HSE06": ["Our DFT code then relaxed the perfect cell and twelve of the defect's structures in HSE06, on the same lattice but without dispersion forces. The perfect cell's atoms moved by up to 0.01 Å, which gained 0.00 eV, and the defect's structures were given the same moves beforehand. The valence-band top and the gap of 1.09 eV are HSE06's by our DFT code for the crystal's own cell, whose atoms were relaxed likewise, but on a k-mesh and with its symmetry kept. That hardly changed the gap.", "At each structure's end our DFT code searched for a lower electronic state, with the net spin free. The atoms were held in that search, so it can miss a state that is lower only once they have moved. For the states that count it found none more than 0.03 eV lower.", "With r²SCAN+rVV10, VASP also relaxed the states that are stable or nearly so in a larger supercell, of 96 atoms whose images lie 15.0 Å apart, and corrected them likewise. That changed their energies by +0.12 eV at +2, +0.15 eV at +1, +0.14 eV at 0 and +0.17 eV at −1. In that cell they and the perfect crystal were last relaxed with four k-points in place of one, which by itself changed their energies by up to 0.12 eV. HSE06 wasn't run in that cell, and its energies at those charges are given the same changes. Any other charge takes the change of the nearest one that was repeated.", "As the Fermi level rises through the gap, the defect's charge goes from +1 to 0. (+1/0) lies 0.12 eV above the valence-band top and 0.97 eV below the conduction-band bottom. No negative state was found to be stable in the gap (though the crossing (0/−1) lies only 0.04 eV inside the conduction band).", "Counting from the valence-band top, the study from r²SCAN+rVV10's energies, in the same gap, has (+1/0) at 0.23 eV.", "At a charge of +1, with one unpaired electron and 81% of the atoms' spin on one Re, it has 4 Sb at 2.59 Å, where Ga had 4 Sb at 2.65 Å. At a charge of 0, it has 4 Sb at 2.58 Å, where Ga had 4 Sb at 2.65 Å.", "In HSE06 some of the charge is in a band at a charge of +4, so that state is left out.", "The defect's own relaxation in HSE06 gained 0.01 eV at +2, 0.00 eV at +1, 0.01 eV at 0, 0.01 eV at −1, 0.01 eV at −2, 0.01 eV at −3 and 0.01 eV at −4.", "Where Re has a partly filled d or f shell, its levels are less sure, since its starting structures and spins come from semilocal functionals, and a hybrid too can misplace such a shell."], "on DD-RSH-CAM": ["Our DFT code then relaxed the perfect cell and twelve of the defect's structures in DD-RSH-CAM, on the same lattice but without dispersion forces. The perfect cell's atoms moved by up to 0.02 Å, which gained 0.02 eV, and the defect's structures were given the same moves beforehand. The valence-band top and the gap of 1.16 eV are DD-RSH-CAM's by our DFT code for the crystal's own cell, whose atoms were relaxed likewise, but on a k-mesh and with its symmetry kept. That narrowed the gap by 0.01 eV. DD-RSH-CAM's share of exact exchange falls from 100% at short range to 8% at long range, which is the inverse of the crystal's electronic permittivity, and is half way between at 0.4 Å.", "At each structure's end our DFT code searched for a lower electronic state, with the net spin free. The atoms were held in that search, so it can miss a state that is lower only once they have moved. For the states that count it found none more than 0.03 eV lower.", "With r²SCAN+rVV10, VASP also relaxed the states that are stable or nearly so in a larger supercell, of 96 atoms whose images lie 15.0 Å apart, and corrected them likewise. That changed their energies by +0.12 eV at +2, +0.15 eV at +1, +0.14 eV at 0 and +0.17 eV at −1. In that cell they and the perfect crystal were last relaxed with four k-points in place of one, which by itself changed their energies by up to 0.12 eV. DD-RSH-CAM wasn't run in that cell, and its energies at those charges are given the same changes. Any other charge takes the change of the nearest one that was repeated.", "As the Fermi level rises through the gap, the defect's charge goes from +1 to 0, then −1. (+1/0) lies 0.13 eV above the valence-band top and 1.03 eV below the conduction-band bottom. (0/−1) lies 1.13 eV above the valence-band top and 0.03 eV below the conduction-band bottom.", "Counting from the valence-band top, the study from r²SCAN+rVV10's energies, in HSE06's gap of 1.1 eV, has (+1/0) at 0.23 eV. That puts (+1/0) 0.86 eV below HSE06's conduction-band bottom.", "At a charge of +1, with one unpaired electron and 82% of the atoms' spin on one Re, it has 4 Sb at 2.58 Å, where Ga had 4 Sb at 2.66 Å. At a charge of 0, it has 4 Sb at 2.57 Å, where Ga had 4 Sb at 2.66 Å. At a charge of −1, with one unpaired electron and 62% of the atoms' spin on one Re, it has 4 Sb at 2.57 Å, where Ga had 4 Sb at 2.66 Å.", "In DD-RSH-CAM some of the charge is in a band at a charge of +4, so that state is left out.", "The defect's own relaxation in DD-RSH-CAM gained 0.01 eV at +2, 0.01 eV at +1, 0.01 eV at 0, 0.01 eV at −1, 0.01 eV at −2, 0.02 eV at −3 and 0.03 eV at −4.", "Where Re has a partly filled d or f shell, its levels are less sure, since its starting structures and spins come from semilocal functionals, and a hybrid too can misplace such a shell.", "The level (0/−1) lies so near the conduction-band bottom that the charge −1 may not be stable."]}, "run_times": ["HSE06 single point, with a search for lower states, in our DFT code (48 atoms): 322 s on 8 vCPUs (Intel Xeon).", "HSE06 relaxation, with a search for lower states, in our DFT code, 13 runs (48 atoms): 96 to 1,647 s each on 8 vCPUs (AMD EPYC, Intel Xeon).", "HSE06 band edges of the host in our DFT code, 2 runs (4 atoms): 9 to 13 s each on 16 vCPUs (AMD EPYC, Intel Xeon).", "HSE06 relaxation of the host's own cell in our DFT code (4 atoms): 20 s on 8 vCPUs (Intel Xeon).", "DD-RSH-CAM single point, with a search for lower states, in our DFT code (48 atoms): 326 s on 8 vCPUs (Intel Xeon).", "DD-RSH-CAM relaxation, with a search for lower states, in our DFT code, 13 runs (48 atoms): 146 to 1,473 s each on 8 vCPUs (AMD EPYC, Intel Xeon).", "DD-RSH-CAM band edges of the host in our DFT code, 2 runs (4 atoms): 12 s each on 16 vCPUs (AMD EPYC).", "DD-RSH-CAM relaxation of the host's own cell in our DFT code (4 atoms): 11 s on 8 vCPUs (AMD EPYC).", "HSE06 single point of a reference in our DFT code, 2 runs (2 to 4 atoms): 20 to 31 s each on 8 vCPUs (AMD EPYC).", "r²SCAN+rVV10 single point, with a search for lower states, in our DFT code, 3 runs (48 atoms): 39 to 157 s each on 8 vCPUs (AMD EPYC).", "r²SCAN+rVV10 single point of a reference in our DFT code, 2 runs (2 to 4 atoms): 5 to 6 s each on 8 vCPUs (AMD EPYC, Intel Xeon).", "G₀W₀ of the host in our DFT code (4 atoms): 21 s on 16 vCPUs (AMD EPYC).", "G₀W₀ of a doped supercell in our DFT code (48 atoms): 114 s on 16 vCPUs (Intel Xeon)."]}